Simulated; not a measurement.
{"formula": "Tl3NpI8", "space_group": "C222", "property": "Mössbauer parameters", "of": {"nucleus": "237Np"}, "method": {"name": "r²SCAN", "program": "dft", "known_error": "In our tests its isomer shifts missed 6 measured ones by 6 mm/s on average, of a range of 92."}, "notes": ["The parameters are for atoms at rest. They are calculated with harder PAW data than usual. Velocities are for the γ ray of 59.54 keV. They are calculated without the U, on the structure and in the magnetic order that r²SCAN+U gave. The coupling is eQVzz, for the ground level's tabulated quadrupole moment Q of +3886 mb (Stone, IAEA, INDC(NDS)-0833, 2021).", "The isomer shift is against NpAl₂, from the density at the nucleus by a straight line that is fitted to the measured shifts of 6 sites. So few sites, of which only one is in a metal, make the known error itself unsure. The one of Np(VI) was missed by 16 mm/s when it was left out of the fit. We haven't compared this nucleus's calculated couplings with measured ones.", "Spin–orbit coupling is left out, which can move the gradients at and beside Tl, Np and I. In our tests it moved some heavy elements' by next to nothing, and Bi's in Bi₂Se₃ by over half.", "The gradients are those of the magnetic state, whose order, uneven filling of the orbitals or slight distortion can give a site a gradient or an asymmetry that the structure's symmetry forbids.", "The remaining notes are on the crystal's structure and ground state.", "The ground state's moments on neptunium are the spins alone, without the orbital moments that spin–orbit coupling brings. The real moments on neptunium, and their order, may be quite different, or they may vanish.", "r²SCAN+U can choose the wrong magnetic order, or give one to a crystal that really has none."], "caution": "The crystal's structure or ground state is in some doubt; see the notes after the results.", "values": {"sites": {"Np": {"isomer_shift_mm_per_s": 2, "quadrupole_coupling_mm_per_s": null}}}, "structure": {"cell": {"a": 8.933, "b": 13.174, "c": 9.673}, "sites": [["Tl", "2a", 0, 0, 0], ["Tl", "4k", 0.25, 0.25, 0.774], ["Np", "2d", 0, 0, 0.5], ["I", "4g", 0, 0.2663, 0], ["I", "4h", 0, 0.229, 0.5], ["I", "8l", 0.2422, -0.0037, 0.7174]], "relaxed_in": "r²SCAN+U (U = 1 eV on Np)", "starting_structure": "a calculated one from the Alexandria database"}, "ground_state": {"method": "r²SCAN+U", "program": "dft", "energy_above_hull_meV_per_atom": 70, "magnetic_order": "ferromagnetic", "kind_of_order_is_decided_in_this_method": false}, "notes_on_the_results": {"notes": ["At Np the calculation gives a quadrupole coupling eQVzz of +2.25 mm/s, from Vzz = +1.15 along c and η = 0.07, with Vzz in 10²¹ V/m².", "No quadrupole coupling is given as a value, since the f shell may be partly filled, and this calculation can't be relied on for which of its orbitals are filled.", "No hyperfine field is given, since at Np it usually comes mostly from the 5f electrons' orbital moment, which needs spin–orbit coupling.", "The remaining notes are on the crystal's structure and ground state.", "The magnetic order is undecided, since the lowest states are too close to rank with confidence. The spins lie 8.0 Å or more apart and hardly couple, so they would be paramagnetic at all but the lowest temperatures.", "The electrons with a U may settle in several states, and this is the lowest that a search found in this cell.", "The crystal comes out as a metal with its U, which suits insulators: a U favours moments, and an order of charges or orbitals that would open a gap can be missed."]}, "run_times": {"this_property": ["r²SCAN single point (12 atoms, 16 k-points, spin-polarised): 2.2 min on 4 vCPUs (Intel Xeon).", "r²SCAN single point (12 atoms, 180 k-points, spin-polarised): 4.5 min on 16 vCPUs (Intel Xeon).", "r²SCAN single point with electric field gradients, 2 runs (12 atoms, spin-polarised, 800 eV cutoff): 5.4 min (180 k-points) and 11 min (360 k-points) on 16 vCPUs (Intel Xeon).", "Together these used 5.8 vCPU-hours."]}}